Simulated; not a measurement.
{"formula": "Pb4Bi2Te7", "space_group": "R-3m", "property": "Bader charges", "method": {"name": "r²SCAN+rVV10, with Bader's analysis of the density", "program": "our DFT code", "known_error": "In our tests on over 100 crystals, our DFT code's and VASP's mean charges of an element differed by 0.01 e in the median, and by about 0.3 e at most, in perchlorates, where our DFT code's match a calculation with all the electrons."}, "notes": ["Sites are numbered by element in the order of the structure's list, and are given only where an element's atoms differ by 0.05 e or more.", "A Bader charge is not an oxidation state: in a salt it's usually smaller, and in an alloy it also counts how the atoms share the space.", "Our own script averages the atoms' charges, and gives any maximum of the density on a bond between two like atoms of a non-metal or metalloid to those atoms.", "The values leave out spin–orbit coupling.", "The remaining notes are on the crystal's structure and ground state.", "Without spin–orbit coupling, the gap in r²SCAN+rVV10 of a compound of Pb, Bi or Po can be far wider than the real one, as it is in PbTe and Bi₂Te₃.", "With spin–orbit coupling a gap in r²SCAN+rVV10 is usually too narrow, so it needn't be nearer the real one than the gap without."], "values": {"mean_charges_e": {"Pb": 0.76, "Bi": 0.79, "Te": -0.66}, "charges_of_unlike_sites_e": {"Te1": -0.76, "Te2": -0.45, "Te3": -0.72, "Te4": -0.76}, "mean_basin_volumes_Å3": {"Pb": 27.4, "Bi": 27.9, "Te": 40.5}}, "structure": {"cell": {"a": 4.51, "c": 76.438}, "sites": [["Pb", "6c", 0, 0, 0.0751], ["Pb", "6c", 0, 0, 0.3083], ["Bi", "6c", 0, 0, 0.4595], ["Te", "3a", 0, 0, 0], ["Te", "6c", 0, 0, 0.1476], ["Te", "6c", 0, 0, 0.2333], ["Te", "6c", 0, 0, 0.3833]], "relaxed_in": "r²SCAN+rVV10", "starting_structure": "a calculated one, made by putting other elements into a structure from the Materials Project or the Crystallography Open Database and relaxing it with the learned potential PET-OMat"}, "ground_state": {"method": "r²SCAN+rVV10", "program": "our DFT code", "energy_above_hull_meV_per_atom": 6, "magnetic_order": "none"}, "run_times": {"this_property": ["Our DFT code, r²SCAN+rVV10 single point with Bader charges (13 atoms, 100 k-points): 66 s on 4 vCPUs (Intel Xeon)."]}}